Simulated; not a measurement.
{"formula": "CuMnSe2", "space_group": "P-4m2", "property": "magnetic ground state among collinear orders", "method": {"name": "r²SCAN", "program": "dft", "known_error": "On metals of V to Ni other than oxides and halides in our tests, it told rightly whether a magnet has a net moment or is an antiferromagnet in 82 of 96, made strong magnets' net moments 14% too large on average, and gave moments to 13 of 22 that have no magnetic order. Its competing phases and elements may have used any of our builds. Put on one zero, their energies agreed within 0.13 meV per atom in nine of ten, but about one magnetic run in fifty ended in another state."}, "notes": ["The moments are spins alone, and a site's is that within a sphere whose radius is about 0.4 of its atom's shortest bond.", "The polarisation is averaged over about 0.1 eV.", "Without a U, r²SCAN can turn an insulating sulfide or selenide with moments into a metal, as r²SCAN did GaV₄S₈ in our tests, though most such metals had no gap in HSE06 either.", "r²SCAN can give a metal moments that are too large, or that the real one lacks, and can choose the wrong order."], "caution": "Some of these results are doubtful; see the notes after them.", "values": {"magnetic_order": "ferromagnetic", "kind_of_order_is_decided_in_this_method": true, "net_moment_μB_per_formula_unit": 4.0, "magnetisation_T": 0.52, "site_moments_μB": {"Cu": -0.21, "Mn": 4.06, "Se": -0.1}, "spin_polarisation_at_fermi_level_percent": 100, "whole_band_gap_of_the_insulating_spin_eV": 1.88, "list_of_orders": [{"order": "parallel spins", "energy_meV_per_magnetic_atom": 0}, {"order": "spins opposed in none of the Mn–Mn pairs at 3.99 Å and half at 5.58 Å", "energy_meV_per_magnetic_atom": 48}, {"order": "spins opposed in half of the Mn–Mn pairs at 3.99 Å and all at 5.58 Å", "energy_meV_per_magnetic_atom": 55}, {"order": "spins opposed in none of the Mn–Mn pairs at 3.99 Å and all at 5.58 Å", "energy_meV_per_magnetic_atom": 89}, {"order": "spins opposed in all of the Mn–Mn pairs at 3.99 Å and none at 5.58 Å", "energy_meV_per_magnetic_atom": 174}]}, "structure": {"cell": {"a": 3.99, "c": 5.579}, "sites": [["Cu", "1a", 0, 0, 0], ["Mn", "1c", 0.5, 0.5, 0.5], ["Se", "2g", 0, 0.5, 0.2368]], "relaxed_in": "r²SCAN", "starting_structure": "a calculated one from the Alexandria database"}, "ground_state": {"method": "r²SCAN", "program": "dft", "energy_above_hull_meV_per_atom": 30}, "notes_on_the_results": {"notes": ["By their coarse meshes of k-points, the list's energies can be several meV off.", "This is the lowest state found from seven collinear starts. The list's distances and energies, per Mn, are from rougher runs with fewer k-points, on the structure relaxed from parallel spins. With the two compared states relaxed and with the full k-points, the best other state of short period (spins opposed in half of the pairs at 3.99 Å and all at 5.58 Å) lies 58 meV per Mn higher. An order that turns over less often, as with two layers up and two down, or unevenly, as with one spin in four, lies closer to parallel spins, at +48 meV per Mn in the rougher runs, but isn't counted as the best other state. The list leaves out further states, from +131 up.", "The Mn ions lie on a symmetry axis and, by a rough count from the net moment, may have their d level partly filled, and no run started from a Jahn–Teller distortion that alternates from ion to ion. So r²SCAN could have missed a gap that needs such a distortion, or an order of the orbitals or charges.", "It is a half-metal, with its gap in the minority spin."]}}